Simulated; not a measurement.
{"formula": "LaPtCuSn2", "space_group": "P2_1/m", "property": "plasma frequency and Fermi velocity", "method": {"name": "r²SCAN", "program": "The DFT code and BoltzTraP2 26.3.1", "known_error": "In our tests on 28 metals, its plasma frequencies missed the measured ones by 13% in the median and were mostly too high, most of all in the magnets Fe and FeSn, at 1.7 and 2.6 times the measured."}, "notes": ["BoltzTraP2 interpolated the bands from 672 irreducible k-points. The sums over the Fermi surface are at 300 K, without spin–orbit coupling. The plasma frequency is Drude's, unscreened. All electrons are taken to have one mean free path λ, which isn't calculated. Correlations that make electrons heavier are left out."], "values": {"plasma_frequency_eV": 4.9, "rms_fermi_velocity_1e5_m_per_s": 7.16, "resistivity_times_mean_free_path_1e-16_ohm_m2": 15.3, "lowest_plasma_frequency_eV": 3.9, "highest_plasma_frequency_eV": 5.39, "resistivity_times_mean_free_path_along_best_axis_1e-16_ohm_m2": 12.8, "resistivity_times_mean_free_path_along_worst_axis_1e-16_ohm_m2": 24.2}, "structure": {"cell": {"a": 4.535, "b": 4.514, "c": 10.821, "beta": 90.84}, "sites": [["La", "2e", 0.2386, 0.25, 0.2407], ["Pt", "2e", 0.2524, 0.25, 0.633], ["Cu", "2e", 0.7888, 0.25, 1.0001], ["Sn", "2e", 0.279, 0.25, 0.8779], ["Sn", "2e", 0.7487, 0.25, 0.5004]], "relaxed_in": "r²SCAN", "starting_structure": "a calculated one from the Open Quantum Materials Database"}, "ground_state": {"method": "r²SCAN", "program": "dft", "energy_above_hull_meV_per_atom": 1, "magnetic_order": "none"}, "notes_on_the_results": {"notes": ["The plasma frequency is 5.39 eV along b, 5.28 along a and 3.90 along c, with a root mean square of 4.90. On their own k-mesh, these sums have 0.40 states per eV and atom at the Fermi level.", "The resistivity times λ is 12.8 × 10⁻¹⁶ Ω m² along b, 13.2 along a and 24.2 along c, with a harmonic mean of 15.3."]}, "run_times": {"this_property": ["r²SCAN single point with band energies, 5 runs (10 atoms, 196 k-points): from 14 s (bands at 96 k-points) to 27 s (bands at 320 k-points) on 16 vCPUs (AMD EPYC), summing to 1.8 min.", "BoltzTraP2, band interpolation and Boltzmann transport, 3 runs (10 atoms, 5 bands): from 5 s (96 irreducible k-points) to 7 s (672 irreducible k-points) on 4 vCPUs (AMD EPYC), summing to 18 s.", "Together these used 30 vCPU-minutes."]}}